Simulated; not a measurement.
{"formula": "Ba(O2)3", "space_group": "C2/c", "property": "phonon spectrum", "method": {"name": "harmonic phonons by finite displacements in r²SCAN", "program": "Our DFT code for the forces and phonopy 4.13 for the interpolation, with our own scripts for the force constants and sums", "known_error": "In our tests of r²SCAN, 11 of 136 crystals with a measured structure had an imaginary mode, and in 7 crystals whose lowest mode was at 20i to 73i cm⁻¹, VASP's lay within 9 cm⁻¹ of it."}, "notes": ["The force constants are from frozen waves at 6 distinct wavevectors, on a superlattice that is at least 13 Å across. The softest waves were calculated again with more k-points.", "The zone's boundary is listed only where a wave doubles the cell.", "A negative frequency is an imaginary one.", "Wavevectors q are in the reciprocal axes of the conventional cell. After ≡ comes the shortest equivalent one.", "The remaining notes are on the crystal's structure and ground state.", "A crystal with this formula and space group has been made, but this one began from another, predicted structure, and needn't have the same arrangement of atoms.", "Where the moments lie on non-metals, the gap in r²SCAN can be far narrower than a hybrid functional's.", "r²SCAN can choose the wrong magnetic order, or give one to a crystal that really has none."], "caution": "Some of these results are doubtful; see the notes after them.", "structure": {"cell": {"a": 6.618, "b": 11.213, "c": 6.761, "beta": 93.74}, "sites": [["Ba", "4e", 0, 0.1706, 0.25], ["O", "8f", 0.1763, 0.0403, 0.6212], ["O", "8f", 0.1713, 0.263, 0.9373], ["O", "8f", 0.2099, 0.3762, 0.4281]], "relaxed_in": "r²SCAN", "starting_structure": "a calculated one from the Alexandria database"}, "values": {"has_imaginary_modes": true, "most_imaginary_frequency_cm-1": -19, "most_imaginary_at": "q = (1, 0, 0) ≡ (0, 1, 0)", "highest_frequency_cm-1": 1409, "optical_frequencies_at_gamma_cm-1": [36, 49, 54, 56, 60, 65, 67, 73, 78, 87, 91, 97, 104, 106, 109, 112, 114, 119, 119, 142, 146, 147, 154, 160, 162, 171, 180, 194, 197, 262, 296, 337, 353, 1172, 1173, 1192, 1192, 1302, 1409], "frequencies_at_zone_boundary_cm-1": {"q = (1, 0, 0) ≡ (0, 1, 0)": [-19, 22, 37, 44, 50, 52, 60, 60, 64, 77, 79, 91, 92, 95, 101, 103, 103, 109, 111, 113, 117, 127, 138, 142, 150, 153, 155, 165, 182, 183, 192, 193, 262, 296, 337, 352, 1172, 1172, 1224, 1253, 1295, 1349], "q = (1/2, 1/2, 0)": [18, 29, 36, 44, 50, 53, 59, 62, 69, 73, 78, 89, 93, 97, 99, 102, 102, 107, 110, 110, 117, 120, 139, 140, 151, 155, 157, 162, 175, 187, 188, 195, 281, 281, 345, 345, 1173, 1173, 1186, 1284, 1303, 1345], "q = (1/2, 1/2, 1/2)": [19, 28, 30, 42, 43, 48, 52, 62, 70, 71, 82, 82, 84, 91, 96, 102, 106, 107, 112, 115, 119, 126, 144, 147, 150, 154, 154, 160, 173, 188, 188, 197, 262, 295, 335, 354, 1171, 1172, 1221, 1246, 1315, 1329], "q = (1, 0, 1/2) ≡ (0, 1, 1/2)": [23, 23, 43, 43, 52, 52, 54, 54, 82, 82, 86, 86, 94, 94, 100, 100, 107, 107, 111, 111, 118, 118, 144, 144, 150, 150, 158, 158, 186, 186, 187, 187, 282, 282, 345, 345, 1173, 1173, 1228, 1228, 1324, 1324], "q = (0, 0, 1/2)": [29, 29, 38, 38, 41, 41, 60, 60, 74, 74, 78, 78, 87, 87, 99, 99, 109, 109, 113, 113, 118, 118, 144, 144, 150, 150, 159, 159, 173, 173, 194, 194, 281, 281, 345, 345, 1171, 1171, 1195, 1195, 1349, 1349]}, "dispersion_cm-1": {"(ζ, 0, 0)": {"ζ = 0": [0, 0, 0, 36, 49, 54, 56, 60, 65, 67, 73, 78, 87, 91, 97, 104, 106, 109, 112, 114, 119, 119, 142, 146, 147, 154, 160, 162, 171, 180, 194, 197, 262, 296, 337, 353, 1172, 1173, 1192, 1192, 1302, 1409], "ζ = 1/2*": [-21, 11, 29, 40, 42, 48, 63, 65, 70, 74, 80, 87, 93, 95, 96, 100, 106, 108, 109, 112, 112, 120, 136, 139, 146, 154, 165, 170, 178, 181, 192, 194, 279, 282, 345, 345, 1173, 1173, 1189, 1273, 1307, 1348], "ζ = 1": [-19, 22, 37, 44, 50, 52, 60, 60, 64, 77, 79, 91, 92, 95, 101, 103, 103, 109, 111, 113, 117, 127, 138, 142, 150, 153, 155, 165, 182, 183, 192, 193, 262, 296, 337, 352, 1172, 1172, 1224, 1253, 1295, 1349]}, "(0, ζ, 0)": {"ζ = 0": [0, 0, 0, 36, 49, 54, 56, 60, 65, 67, 73, 78, 87, 91, 97, 104, 106, 109, 112, 114, 119, 119, 142, 146, 147, 154, 160, 162, 171, 180, 194, 197, 262, 296, 337, 353, 1172, 1173, 1192, 1192, 1302, 1409], "ζ = 5/12*": [-38, -21, 22, 36, 37, 51, 56, 57, 65, 75, 77, 84, 90, 95, 97, 104, 106, 108, 113, 114, 118, 124, 141, 142, 149, 154, 157, 168, 173, 183, 192, 196, 262, 297, 337, 353, 1172, 1173, 1203, 1211, 1300, 1391], "ζ = 1/2*": [-35, -21, 21, 35, 40, 49, 56, 59, 66, 74, 77, 86, 90, 97, 98, 103, 106, 108, 113, 113, 118, 124, 141, 142, 150, 154, 156, 168, 174, 184, 191, 196, 262, 297, 337, 353, 1172, 1172, 1207, 1218, 1299, 1384], "ζ = 1": [-19, 22, 37, 44, 50, 52, 60, 60, 64, 77, 79, 91, 92, 95, 101, 103, 103, 109, 111, 113, 117, 127, 138, 142, 150, 153, 155, 165, 182, 183, 192, 193, 262, 296, 337, 352, 1172, 1172, 1224, 1253, 1295, 1349]}, "(0, 0, ζ)": {"ζ = 0": [0, 0, 0, 36, 49, 54, 56, 60, 65, 67, 73, 78, 87, 91, 97, 104, 106, 109, 112, 114, 119, 119, 142, 146, 147, 154, 160, 162, 171, 180, 194, 197, 262, 296, 337, 353, 1172, 1173, 1192, 1192, 1302, 1409], "ζ = 1/4*": [14, 22, 27, 37, 46, 55, 55, 60, 65, 67, 79, 79, 85, 89, 97, 105, 108, 109, 111, 115, 116, 120, 142, 146, 148, 153, 159, 161, 171, 178, 194, 196, 268, 292, 339, 350, 1172, 1172, 1193, 1194, 1314, 1391], "ζ = 1/2": [29, 29, 38, 38, 41, 41, 60, 60, 74, 74, 78, 78, 87, 87, 99, 99, 109, 109, 113, 113, 118, 118, 144, 144, 150, 150, 159, 159, 173, 173, 194, 194, 281, 281, 345, 345, 1171, 1171, 1195, 1195, 1349, 1349]}}, "density_of_states": {"bin_width_cm-1": 100, "percent_of_modes": [33, 40, 5, 5, 0, 0, 0, 0, 0, 0, 0, 6, 4, 5, 0], "percent_imaginary": 2.5}, "mean_frequency_cm-1": null, "zero_point_energy_meV_per_atom": null, "vibrational_entropy_J_per_K_mol_atoms": null, "isochoric_heat_capacity_J_per_K_mol_atoms": null}, "ground_state": {"method": "r²SCAN", "program": "our DFT code", "energy_above_hull_meV_per_atom": 99, "magnetic_order": "antiferromagnetic", "kind_of_order_is_decided_in_this_method": false}, "notes_on_the_results": {"notes": ["With so small a gap the electrons are smeared by 0.15 eV, as a metal's are, which can put some of them across it.", "The band gap in r²SCAN is too small for Born charges, so the LO–TO splitting is left out near Γ, and the top of each band of modes may be too low. So may the highest frequency, and any gap between the bands may be too wide or not be real.", "There are imaginary modes at 1 of the 6 wavevectors that were calculated. The lowest calculated mode is 19i cm⁻¹ at the zone-boundary point q = (1, 0, 0) ≡ (0, 1, 0). It has 79% of its kinetic energy on Ba and 21% on O. So the crystal would probably distort at 0 K, unless zero-point motion prevents it. Heat can make such a structure stable, which harmonic phonons can't show. The interpolation between the waves goes down to 49i cm⁻¹, which may be its own error.", "The sums over the modes don't count as values, since they need every mode to be real. With every imaginary mode, which is 2.5% of all, taken as a real one of the same size, the sums over the zone give a mean frequency of 287 cm⁻¹, a zero-point energy of 53.3 meV per atom, and at 298 K an entropy of 37.0 and a heat capacity of 20.8 J/(K·mol of atoms). The lowest gap in the spectrum runs from 198 to 262 cm⁻¹.", "The forces are those of its calculated antiferromagnetic order at 0 K.", "The dispersion's lines are in the reciprocal axes of the conventional cell, and run from Γ up to the wave that doubles the primitive cell. A point with * is interpolated, which is least sure for the lowest branches, and can make a real mode imaginary. A mode with * that lies below the lowest calculated one may be the interpolation's own error. Here the interpolation may well make the lowest modes too soft. Without the LO–TO splitting, its longitudinal modes may be too low at ζ = 0, and any interpolated point is less sure.", "The remaining notes are on the crystal's structure and ground state.", "Started from a learned potential's guess instead, DFT relaxes the crystal into another form, with space group C2/c and 16.90 Å³ per atom, which is 3 meV per atom lower.", "Another structure of this formula, one from the Materials Project in space group Pbca, lies 27 meV per atom below the crystal."]}, "run_times": {"this_property": ["Our DFT code, r²SCAN single point, 174 runs (spin-polarised): from 44 s (14 atoms, 480 k-points) to 14 min (28 atoms, 512 k-points) on 16 vCPUs, summing to 12 h.", "phonopy, phonon spectrum and thermal properties from given force constants (14 atoms): 3 s on 4 vCPUs (AMD EPYC).", "phonopy, phonon density of states from given force constants (14 atoms): 2 s on 4 vCPUs (AMD EPYC).", "phonopy, phonon dispersion from given force constants (14 atoms): 2 s on 4 vCPUs (AMD EPYC).", "Together these used 188 vCPU-hours."]}}